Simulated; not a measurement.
{"formula": "SrLaGa", "space_group": "Cmcm", "property": "Bader charges", "method": {"name": "r²SCAN, with Bader's analysis of the density", "program": "our DFT code", "known_error": "In our tests on over 100 crystals, our DFT code's and VASP's mean charges of an element differed by 0.01 e in the median, and by about 0.3 e at most, in perchlorates, where our DFT code's match a calculation with all the electrons."}, "notes": ["A Bader charge is not an oxidation state: in a salt it's usually smaller, and in an alloy it also counts how the atoms share the space.", "Our own script averages the atoms' charges, and gives any maximum of the density on a bond between two like atoms of a non-metal or metalloid to those atoms.", "The remaining notes are on the crystal's structure and ground state.", "r²SCAN can give a metal moments that are too large, or that the real one lacks, and can choose the wrong order."], "caution": "Some of these results are doubtful; see the notes after them.", "values": {"mean_charges_e": null}, "structure": {"cell": {"a": 4.548, "b": 22.754, "c": 4.31}, "sites": [["Sr", "4c", 0, 0.1855, 0.25], ["La", "4c", 0, 0.431, 0.25], ["Ga", "4c", 0, 0.0343, 0.25]], "relaxed_in": "r²SCAN", "starting_structure": "a calculated one from the Alexandria database"}, "ground_state": {"method": "r²SCAN", "program": "our DFT code", "energy_above_hull_meV_per_atom": 40, "magnetic_order": "ferromagnetic", "kind_of_order_is_decided_in_this_method": false}, "notes_on_the_results": {"notes": ["A run for this analysis departs from the ground state's: a moment differs by 0.29 μB. So one of the two isn't converged, or they are in different states. For that reason its figures, which follow, don't count as the crystal's values.", "Bader charges, in e, as each element's mean: Sr +0.56, La +0.78 and Ga −1.34.", "The atoms' regions have mean volumes, in Å³, of: Sr 41.9, La 38.2 and Ga 31.4.", "The remaining notes are on the crystal's structure and ground state.", "The magnetic order is undecided, since a rougher run with opposed spins, which are slight within the atomic spheres, ended near or below parallel spins and wasn't followed up."]}, "run_times": {"this_property": ["Our DFT code, r²SCAN single point with Bader charges (6 atoms, 480 k-points, spin-polarised): 1.8 min on 16 vCPUs (Intel Xeon)."]}}